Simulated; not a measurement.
{"formula": "Rb2TiSi6O15", "space_group": "Cc", "property": "large polarons", "method": {"name": "r²SCAN, by Fröhlich's model and Feynman's solution of it, from the band masses, the Born charges and the vibrations at Γ", "program": "dft", "known_error": "In our tests on six simple semiconductors and halides, the electrons' coupling lay within 20% of the value that follows from measurements in five (listed by Devreese, arXiv:cond-mat/0004497) and was half of it in CuCl (whose measured phonon we took from memory), and holes, edges of d or f bands and compounds of Pb, Bi or Po weren't tested."}, "notes": ["Masses are in electron masses, at the polar phonons' energy from each band edge, and α is the Fröhlich coupling. The model leaves out short-range forces, which can trap a carrier whatever its α.", "Here k is in the reciprocal vectors of the cell that is given.", "The remaining notes are on the crystal's structure and ground state.", "In a wide-gap oxide of Ti, V, Nb, Ta, Mo or W, the gap in r²SCAN is typically 0 to 15% below the measured edge of absorption, by our tests."], "structure": {"cell": {"a": 12.765, "b": 7.346, "c": 15.123, "beta": 105.09}, "sites": [["Rb", "4a", 0, 0.1237, 0], ["Rb", "4a", 0.0167, 0.3682, 0.3319], ["Ti", "4a", 0.283, 0.2601, 0.9274], ["Si", "4a", 0.0578, 0.1787, 0.7673], ["Si", "4a", 0.2222, 0.4315, 0.5615], ["Si", "4a", 0.2359, 0.0743, 0.2778], ["Si", "4a", 0.2871, 0.0278, 0.5906], ["Si", "4a", 0.3242, 0.4488, 0.2665], ["Si", "4a", 0.4962, 0.1022, 0.0775], ["O", "4a", 0.0443, 0.3012, 0.6762], ["O", "4a", 0.0971, 0.4997, 0.5501], ["O", "4a", 0.1057, 0.0214, 0.2498], ["O", "4a", 0.1343, 0.2765, 0.8545], ["O", "4a", 0.2164, 0.2096, 0.556], ["O", "4a", 0.2374, 0.1405, 0.027], ["O", "4a", 0.2364, 0.2968, 0.2808], ["O", "4a", 0.2694, 0.4937, 0.9811], ["O", "4a", 0.2897, 0.0074, 0.1972], ["O", "4a", 0.2975, 0.4886, 0.6608], ["O", "4a", 0.2981, 0.02, 0.8716], ["O", "4a", 0.3355, 0.3819, 0.8336], ["O", "4a", 0.4148, 0.0625, 0.5914], ["O", "4a", 0.4369, 0.2398, 0.9991], ["O", "4a", 0.441, 0.3445, 0.2892]], "relaxed_in": "r²SCAN", "starting_structure": "a measured one from the Crystallography Open Database"}, "values": {"electron_frohlich_coupling": 18.0, "electron_polaron_binding_meV": null, "electron_polaron_mass_m_e": null, "hole_frohlich_coupling": 13.2, "hole_polaron_binding_meV": null, "hole_polaron_mass_m_e": null, "mean_longitudinal_polar_phonon_meV": 59}, "ground_state": {"method": "r²SCAN", "program": "dft", "energy_above_hull_meV_per_atom": 0, "magnetic_order": "none"}, "notes_on_the_results": {"notes": ["ε∞ is 2.64 and ε₀ is 7.44, and 1/ε∞ − 1/ε₀, as a mean over directions, is 0.245. The longitudinal polar modes that screen most lie between 12 and 149 meV. One mean stands for them only roughly.", "Electrons, at the zone-boundary point k = (1, 0, 0): the conductivity mass is 61, and α uses ⟨√m⟩² = 19. Summed over the polar modes, α is 17.96, and with a mean phonon of 59 meV the length √(ħ/2mω) is 1.9 Å. The polaron is bound by 2170 meV, and its mass is 130000. With the band's anisotropy, the coupling adds to the polaron's mass, to first order, as α = 21.20 would in a round band. By direction and band, the masses run from about 7.0 to 41 or more, so one mass stands for them only roughly. The polaron's binding and mass count as no value, since so strongly coupled a carrier may well trap itself and hop, which a large polaron's model doesn't describe. Many carriers would lie further from the edge than the band was followed, so the conductivity mass and the polaron's mass are rough.", "Holes, at the zone-boundary point k = (1, 0, 0): the conductivity mass is 8.7, and α uses ⟨√m⟩² = 10. Summed over the polar modes, α is 13.24, and with a mean phonon of 59 meV the length √(ħ/2mω) is 2.5 Å. The polaron is bound by 1260 meV, and its mass is 8200. With the band's anisotropy, the coupling adds to the polaron's mass, to first order, as α = 20.09 would in a round band. By direction and band, the masses run from about 2.0 to 63 or more, so one mass stands for them only roughly. The polaron's binding and mass count as no value, since so strongly coupled a carrier may well trap itself and hop, which a large polaron's model doesn't describe. Many carriers would lie further from the edge than the band was followed, so the conductivity mass and the polaron's mass are rough.", "Each band within 0.12 eV of an edge is calculated out to 0.4 Å⁻¹ from it, and interpolated smoothly between the calculated directions. The conductivity mass is from the carriers' mean squared speed in those bands, by Boltzmann's weights. Their kT is set to two fifths of the phonons' energy, so that a parabolic band's current would be carried at that energy.", "For the coupling and the range of masses, a band is taken as a parabola in each direction, which understates α and the polaron's mass where it flattens further out. Where it doesn't reach the phonons' energy, the parabola is fitted where it comes nearest to that, and is rough. In the coupling, a split-off band counts by its Boltzmann factor at 300 K, or is left out if it's over 0.04 eV away and flat in some direction. A polaron's mass is the conductivity mass times the factor that Feynman's whole solution gives for the ellipsoid that best fits its band."]}, "run_times": {"this_property": ["r²SCAN DFPT Γ-point phonons, permittivity and Born charges with their ground state (48 atoms, 15 k-points, further k-points of its own for the field's response): 6.0 min on 16 vCPUs (Intel Xeon).", "r²SCAN single point with band energies, 3 runs (48 atoms, 15 k-points): from 27 s (bands at 17 k-points) to 3.7 min (bands at 105 k-points) on 16 vCPUs (Intel Xeon), summing to 5.1 min.", "Together these used 3.0 vCPU-hours."]}}